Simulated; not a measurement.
{"formula": "La2CoAl8", "space_group": "P4/mmm", "property": "orbital make-up of the electronic states", "method": {"name": "r²SCAN, with Löwdin's projections of the states", "program": "our DFT code", "known_error": "In our tests on 61 crystals, our DFT code and VASP agreed within 0.05 eV on a centre and 1 point on a share nine times in ten, but another choice of orbitals often changes a share by 10 to 60% of itself, and typically moves a centre by 0.1 eV, or by 0.3 for an early metal's d and 0.7 for a metal's p."}, "notes": ["Our DFT code projects the states on free atoms' orbitals, made orthogonal by Löwdin's method, and our own script averages over energy, so counts and shares are approximate.", "A shell's centre is the mean energy of the middle 80% of its filled states, over all its element's atoms, and its marks are the means around their 10% and 90% points. Its count includes its share of the bonds, so a formally empty shell has one too.", "Energies are from the Fermi level, and states are counted down to −12 eV, or −17 for La 5d and Al 3p. A shell may have gaps between its marks, so its centre is a mean and needn't be a level. Weight in a distant band can pull a mark far out, and the centre too.", "Densities of states are of both spins, and are converged to about 5%, except beside narrow peaks and in dips. Those at the Fermi level are averaged over about 0.1 eV, so beside a steep edge they take in its tail.", "The rest of the states lies in shells that aren't named, such as most elements' outer s, or in no orbital, as between the atoms. Most metals' empty p shells aren't projected on, so their neighbours' counts and shares take in part of that weight.", "The d shell of La is wide enough to take in part of the neighbours' states, so its weight in the filled states and at the Fermi level can be too high.", "The f shell of La is empty in the free atom, so its count is mixed in from other states, and its weight in the filled states and at the Fermi level depends much on the projection.", "The remaining notes are on the crystal's structure and ground state.", "r²SCAN puts the magnetic metals Cr, Fe and Co too low in energy beside many of their compounds, so one that has been made can seem unstable, most of all where that element is among its competing phases."], "structure": {"cell": {"a": 4.33, "c": 11.539}, "sites": [["La", "2g", 0, 0, 0.3035], ["Co", "1a", 0, 0, 0], ["Al", "2e", 0, 0.5, 0.5], ["Al", "2h", 0.5, 0.5, 0.2997], ["Al", "4i", 0, 0.5, 0.1108]], "relaxed_in": "r²SCAN", "starting_structure": "a guess, made by putting other elements into a structure that a learned potential had relaxed, and scaling its cell"}, "values": {"filled_shells": {"La 5d": {"electrons_per_atom": 3.0, "centre_eV": -2.38, "lower_mark_eV": -5.5, "upper_mark_eV": -0.6}, "La 4f": {"electrons_per_atom": 0.1, "centre_eV": -1.52, "lower_mark_eV": -3.9, "upper_mark_eV": -0.2}, "Co 3d": {"electrons_per_atom": 8.0, "centre_eV": -1.68, "lower_mark_eV": -2.9, "upper_mark_eV": -0.8}, "Al 3p": {"electrons_per_atom": 2.0, "centre_eV": -2.99, "lower_mark_eV": -8.4, "upper_mark_eV": -0.8}}, "states_at_the_fermi_level_per_eV_per_atom": 0.32, "mean_states_per_eV_per_atom_in_ranges_from_the_fermi_level": {"−1.5 to 0 eV": 0.67, "−0.3 to 0 eV": 0.3, "0 to 0.3 eV": 0.34, "0 to 1.5 eV": 0.43}, "shares_at_the_fermi_level_percent": {"Al 3p": 45, "La 5d": 25, "Co 3d": 16, "La 4f": 4, "the rest": 10}, "states_at_the_fermi_level_per_eV_per_atom_of_its_element": {"La 5d": 0.44, "La 4f": 0.078, "Co 3d": 0.54, "Al 3p": 0.2}}, "ground_state": {"method": "r²SCAN", "program": "our DFT code", "energy_above_hull_meV_per_atom": 150, "magnetic_order": "none"}, "notes_on_the_results": {"notes": ["Within 1.5 eV of the Fermi level the density of states, per eV and atom and averaged over about 0.1 eV, is highest (1.27) at −1.35 eV. It stays above half of that from −2.43 to −0.78 eV, which reaches beyond those 1.5 eV. Within 1.5 eV of the Fermi level it is lowest (0.29) at −0.25 eV."]}, "run_times": {"this_property": ["Our DFT code, r²SCAN single point with density of states (11 atoms, 192 k-points, 1,350-point k-mesh for the density of states): 13 s on 16 vCPUs (AMD EPYC)."]}}